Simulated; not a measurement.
{"formula": "Sr4PdCu3", "space_group": "Pmm2", "property": "relaxed structure and formation energy", "method": {"name": "r²SCAN", "program": "dft", "known_error": "On alloys and other crystals with few anions or none in our tests, it missed measured formation enthalpies by 0.05 eV per atom and volumes by 1.5% on average. Its competing phases and elements may have used any of our builds. Put on one zero, their energies agreed within 0.13 meV per atom in nine of ten, but about one magnetic run in fifty ended in another state."}, "notes": ["A learned potential took the relaxation's first steps, and DFT finished it. No distortion of lower symmetry was looked for, except any that an order of spins or orbitals brings, so the crystal may be unstable against one.", "The hull is built from a list of measured and predicted phases of these elements, in the same method. Most of those were relaxed by a learned potential and then loosely by DFT, which in a few left the potential's cell as it was.", "In our tests the cohesive energies of 22 transition metals missed by 0.4 eV per atom on average, and a compound carries its elements' errors in proportion.", "The states at the Fermi level are averaged over about 0.1 eV.", "A label such as Sr1 counts that element's sites, in the structure's order.", "The formation energy is relative to fcc Sr (ferromagnetic in r²SCAN, unlike the real metal; the moments lower that metal by about 8 meV per Sr atom), fcc Pd (ferromagnetic in r²SCAN, unlike the real metal; the moments lower that metal by about 10 meV per Pd atom) and fcc Cu.", "Our list of phases has no other structure of this formula, so none was compared."], "values": {"formation_energy_eV_per_atom": -0.192, "energy_above_hull_meV_per_atom": 26, "cohesive_energy_eV_per_atom": 3.06, "band_gap_eV": 0.0, "states_at_fermi_level_per_eV_per_atom": 0.45, "unenhanced_sommerfeld_coefficient_mJ_per_K2_per_mol_of_atoms": 1.06, "density_g_per_cm3": 4.79, "volume_Å3_per_atom": 28.06, "magnetic_order": "none", "dimensions_of_bonding": 3, "is_polar": true, "nearest_neighbours_Å": {"Cu–Cu": 2.49, "Pd–Cu": 2.61, "Sr–Cu": 3.12, "Sr–Pd": 3.16}, "neighbours": {"Sr1": "6 Cu (2 at 3.12 and 4 at 3.29 Å), 1 Pd at 3.42 Å and 6 Sr (2 at 3.95 and 4 at 4.01 Å)", "Sr2": "7 Cu (2 at 3.12, 4 at 3.29 and 1 at 3.50 Å) and 6 Sr (2 at 3.95 and 4 at 4.07 Å)", "Sr3": "2 Pd at 3.16 Å, 5 Cu (4 at 3.23 and 1 at 3.68 Å) and 6 Sr (2 at 3.85 and 4 at 4.07 Å)", "Sr4": "3 Cu (2 at 3.17 and 1 at 3.60 Å), 4 Pd at 3.24 Å and 6 Sr (2 at 3.85 and 4 at 4.01 Å)", "Pd": "2 Cu at 2.61 Å (115° apart) and 7 Sr (2 at 3.16, 4 at 3.24 and 1 at 3.42 Å)", "Cu1": "2 Pd at 2.61 Å (115° apart) and 7 Sr (2 at 3.17, 4 at 3.23 and 1 at 3.50 Å)", "Cu2": "2 Cu at 2.49 Å (125° apart) and 7 Sr (2 at 3.12, 4 at 3.29 and 1 at 3.68 Å)", "Cu3": "2 Cu at 2.49 Å (125° apart) and 7 Sr (2 at 3.12, 4 at 3.29 and 1 at 3.60 Å)"}, "lowest_mixture_of_other_formulas": [{"formula": "SrCu", "space_group": "P6_3/mmc", "share_of_atoms": 0.562, "formation_energy_eV_per_atom": -0.076, "structure_is_from": "the Materials Project"}, {"formula": "Sr3Pd2", "space_group": "R-3", "share_of_atoms": 0.312, "formation_energy_eV_per_atom": -0.538, "structure_is_by_analogy": true}, {"formula": "SrCu3", "space_group": "R-3m", "share_of_atoms": 0.125, "formation_energy_eV_per_atom": -0.062, "structure_is_from": "OQMD"}], "energy_above_that_mixture_meV_per_atom": 26}, "structure": {"cell": {"a": 4.395, "b": 4.408, "c": 11.588}, "sites": [["Sr", "1a", 0, 0, 0], ["Sr", "1b", 0, 0.5, 0.2828], ["Sr", "1c", 0.5, 0, 0.5093], ["Sr", "1d", 0.5, 0.5, 0.782], ["Pd", "1a", 0, 0, 0.7049], ["Cu", "1b", 0, 0.5, 0.5847], ["Cu", "1c", 0.5, 0, 0.1916], ["Cu", "1d", 0.5, 0.5, 0.0922]], "relaxed_in": "r²SCAN", "before_relaxation": {"source": "a calculated one from the Alexandria database", "space_group": "Pmm2", "cell": {"a": 4.413, "b": 4.451, "c": 11.583}, "sites": [["Sr", "1a", 0, 0, 0], ["Sr", "1b", 0, 0.5, 0.2853], ["Sr", "1c", 0.5, 0, 0.5104], ["Sr", "1d", 0.5, 0.5, 0.7828], ["Pd", "1a", 0, 0, 0.7086], ["Cu", "1b", 0, 0.5, 0.5831], ["Cu", "1c", 0.5, 0, 0.1968], ["Cu", "1d", 0.5, 0.5, 0.0895]]}}, "notes_on_the_results": {"notes": ["The relaxed crystal is itself among the listed phases, one from Alexandria.", "No lower state came from starting with parallel spins."]}, "run_times": {"relaxation_and_ground_state": ["The learned potential PET-MAD, first guess at the structure, which DFT may not use (8 atoms): 9 s on 4 vCPUs (Intel Xeon).", "r²SCAN single point, 5 runs (8 atoms): from 12 s (128 k-points, light settings) to 33 s (384 k-points) on 4 vCPUs (AMD EPYC), summing to 2.1 min.", "r²SCAN relaxation (8 atoms, 196 k-points, 5 steps): 15 s on 16 vCPUs (AMD EPYC).", "r²SCAN single point with band energies (8 atoms, 196 k-points, bands at 207 k-points): 14 s on 16 vCPUs (AMD EPYC).", "Together these used 17 vCPU-minutes."]}}